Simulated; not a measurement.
{"formula": "La2Cu2Al", "space_group": "P4/mbm", "property": "relaxed structure and formation energy", "method": {"name": "r²SCAN", "program": "dft", "known_error": "On alloys and other crystals with few anions or none in our tests, it missed measured formation enthalpies by 0.05 eV per atom and volumes by 1.5% on average. Its competing phases and elements may have used any of our builds. Put on one zero, their energies agreed within 0.13 meV per atom in nine of ten, but about one magnetic run in fifty ended in another state."}, "notes": ["A learned potential took the relaxation's first steps, and DFT finished it. No distortion of lower symmetry was looked for, except any that an order of spins or orbitals brings, so the crystal may be unstable against one.", "The hull is built from a list of measured and predicted phases of these elements, in the same method. Most of those were relaxed by a learned potential and then loosely by DFT, which in a few left the potential's cell as it was.", "In our tests the cohesive energies of 22 transition metals missed by 0.4 eV per atom on average, and a compound carries its elements' errors in proportion.", "The states at the Fermi level are averaged over about 0.1 eV.", "The formation energy is relative to double hcp La, fcc Cu and fcc Al."], "values": {"formation_energy_eV_per_atom": -0.258, "energy_above_hull_meV_per_atom": 45, "cohesive_energy_eV_per_atom": 4.11, "band_gap_eV": 0.0, "states_at_fermi_level_per_eV_per_atom": 0.68, "unenhanced_sommerfeld_coefficient_mJ_per_K2_per_mol_of_atoms": 1.6, "density_g_per_cm3": 6.18, "volume_Å3_per_atom": 23.2, "magnetic_order": "none", "dimensions_of_bonding": 3, "is_polar": false, "nearest_neighbours_Å": {"Cu–Cu": 2.53, "La–Cu": 2.93, "Cu–Al": 3.05}, "neighbours": {"La": "6 Cu (2 at 2.93 and 4 at 3.08 Å), 4 Al at 3.43 Å and 7 La (4 at 3.95, 1 at 3.96 and 2 at 3.99 Å)", "Cu": "1 Cu at 2.53 Å, 6 La (2 at 2.93 and 4 at 3.08 Å) and 2 Al at 3.05 Å", "Al": "4 Cu at 3.05 Å and 8 La at 3.43 Å [distorted cuboctahedron]"}, "shortest_distances_of_other_pairs_Å": {"Al–Al": 3.99}, "lowest_mixture_of_other_formulas": [{"formula": "LaCu2", "space_group": "P6/mmm", "share_of_atoms": 0.6, "formation_energy_eV_per_atom": -0.195, "structure_is_from": "the Materials Project"}, {"formula": "LaAl", "space_group": "Cmcm", "share_of_atoms": 0.4, "formation_energy_eV_per_atom": -0.466, "structure_is_from": "the Materials Project"}], "energy_above_that_mixture_meV_per_atom": 45}, "structure": {"cell": {"a": 7.627, "c": 3.989}, "sites": [["La", "4g", 0.1834, 0.6834, 0], ["Cu", "4h", 0.3827, 0.8827, 0.5], ["Al", "2b", 0, 0, 0.5]], "relaxed_in": "r²SCAN", "before_relaxation": {"source": "a calculated one from the Alexandria database", "space_group": "P4/mbm", "cell": {"a": 7.613, "c": 4.025}, "sites": [["La", "4g", 0.1841, 0.6841, 0], ["Cu", "4h", 0.3815, 0.8815, 0.5], ["Al", "2b", 0, 0, 0.5]]}}, "notes_on_the_results": {"notes": ["Another structure of this formula, one from Alexandria in space group Immm, lies 36 meV per atom below the crystal. That structure has a formation energy of −0.293 eV per atom and 22.6 Å³ per atom, and is listed with 5 atoms in its primitive cell. On its own mesh of k-points, that structure's gap is zero in r²SCAN.", "The relaxed crystal is itself among the listed phases, one built by analogy with a form of La₂Cu₂In.", "No lower state came from starting with parallel or opposed spins."]}, "run_times": {"relaxation_and_ground_state": ["The learned potential PET-MAD, first guess at the structure, which DFT may not use (10 atoms): 13 s on 4 vCPUs (Intel Xeon).", "r²SCAN single point, 9 runs (10 atoms): from 10 s (160 k-points, light settings) to 43 s (160 k-points, spin-polarised, light settings) on 4 vCPUs (Intel Xeon), summing to 3.5 min.", "r²SCAN single point, 3 runs (20 atoms, 96 k-points, spin-polarised, light settings): 15 to 22 s each on 16 vCPUs (Intel Xeon), summing to 55 s.", "r²SCAN relaxation (10 atoms, 160 k-points, 4 steps): 21 s on 4 vCPUs (Intel Xeon).", "r²SCAN single point with band energies (10 atoms, 180 k-points, bands at 118 k-points): 12 s on 16 vCPUs (Intel Xeon).", "Together these used 34 vCPU-minutes."]}}